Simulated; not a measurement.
{"formula": "Na2GeO3", "space_group": "Cmc2_1", "property": "relaxed structure and formation energy", "method": {"name": "r²SCAN", "program": "dft", "known_error": "On oxides and halides in our tests, it missed measured formation enthalpies by 0.07 eV per atom and volumes by 1% on average. Its competing phases and elements may have used one too. Put on one zero, their energies agreed within 0.13 meV per atom in nine of ten, but about one magnetic run in fifty ended in another state."}, "notes": ["A learned potential took the relaxation's first steps, and DFT finished it. No distortion of lower symmetry was looked for, except any that an order of spins or orbitals brings, so the crystal may be unstable against one.", "The hull is built from a list of measured and predicted phases of these elements, in the same method. Most of those were relaxed by a learned potential and then loosely by DFT, which in a few left the potential's cell as it was.", "A label such as O1 counts that element's sites, in the structure's order.", "The formation energy is relative to bcc Na, diamond Ge and O₂ molecules.", "Our list of phases has no other structure of this formula, so none was compared.", "The gap in r²SCAN is typically 20 to 30% too narrow, by our tests."], "structure": {"cell": {"a": 10.85, "b": 6.219, "c": 4.888}, "sites": [["Na", "8b", 0.1676, 0.161, 0], ["Ge", "4a", 0, 0.3358, 0.4626], ["O", "4a", 0, 0.3946, 0.0975], ["O", "8b", 0.1367, 0.2039, 0.5235]], "relaxed_in": "r²SCAN", "before_relaxation": {"source": "a measured one from the Crystallography Open Database", "space_group": "Cmc2_1", "cell": {"a": 10.845, "b": 6.224, "c": 4.918}, "sites": [["Na", "8b", 0.1676, 0.1602, 0], ["Ge", "4a", 0, 0.337, 0.4636], ["O", "4a", 0, 0.3972, 0.1039], ["O", "8b", 0.136, 0.2056, 0.524]]}}, "values": {"formation_energy_eV_per_atom": -1.948, "energy_above_hull_meV_per_atom": 0, "cohesive_energy_eV_per_atom": 4.37, "band_gap_eV": 3.78, "gap_is_direct": false, "least_direct_gap_eV": 4.05, "density_g_per_cm3": 3.36, "volume_Å3_per_atom": 13.74, "magnetic_order": "none", "dimensions_of_bonding": 3, "is_polar": true, "nearest_neighbours_Å": {"Ge–O": 1.72, "Na–O": 2.29}, "neighbours": {"Na": "5 O at 2.29 to 2.59 Å [distorted NaO₅ trigonal bipyramid]", "Ge": "4 O (2 at 1.72, 1 at 1.80 and 1 at 1.82 Å) [GeO₄ tetrahedron, angles 100 to 119°]", "O1": "2 Ge at 1.80 and 1.82 Å (123° apart) and 2 Na at 2.38 Å", "O2": "1 Ge at 1.72 Å and 4 Na at 2.29 to 2.59 Å"}, "shortest_distances_of_other_pairs_Å": {"Na–Ge": 3.1, "Na–Na": 3.16, "Ge–Ge": 3.18}, "lowest_mixture_of_other_formulas": [{"formula": "Na4GeO4", "space_group": "P-1", "share_of_atoms": 0.5, "formation_energy_eV_per_atom": -1.874, "structure_is_from": "the Materials Project"}, {"formula": "Na2Ge2O5", "space_group": "P2_1/c", "share_of_atoms": 0.5, "formation_energy_eV_per_atom": -1.902, "structure_is_from": "the Materials Project"}], "energy_above_that_mixture_meV_per_atom": -60}, "measured": ["Measured at an unlisted temperature: a = 10.845 Å, b = 6.224 Å and c = 4.918 Å (Cruickshank et al., Acta Crystallographica B 34, 1333, 1978; COD 2106290). The relaxed volume is 0.6% smaller. In the measured cell, the relaxed fractional coordinates put every atom within 0.03 Å of its measured place.", "The measured melting point is 1356 K (quoted by Kracek, Geological Survey Bulletin 1144-D, 1963).", "Measured: density 3.31 g/cm³ (orthorhombic).", "Measured: density 3.31 g/cm³ (295 K).", "Measured: volume 13.78 Å³/atom (diffraction).", "Measured: volume 13.83 Å³/atom (diffraction)."], "notes_on_the_results": {"notes": ["Through its 5 O, Na shares edges with 4 Na and 1 Ge, and corners with 5 Na (Na–O–Na 100 to 160°) and 4 Ge. Through its 4 O, Ge shares edges with 2 Na, and corners with 8 Na and 2 Ge (Ge–O–Ge 123°).", "The relaxed crystal is itself among the listed phases, one from the Materials Project, and the Materials Project or the COD lists a sample in its space group.", "No moments survive from a start with parallel spins.", "The band gap is indirect, from the zone-boundary point k = (0, 0, 0.5) to Γ. The least direct gap lies at Γ. Here k is in the reciprocal axes of the conventional cell."]}, "run_times": {"relaxation_and_ground_state": ["r²SCAN single point, 2 runs (12 atoms): 17 s (75 k-points, spin-polarised) and 19 s (252 k-points) on 4 vCPUs (AMD EPYC).", "r²SCAN relaxation (12 atoms, 75 k-points, 5 steps): 15 s on 4 vCPUs (AMD EPYC).", "r²SCAN single point with band energies, 2 runs (12 atoms, 75 k-points): 11 s (bands at 16 k-points) and 16 s (bands at 85 k-points) on 4 vCPUs (AMD EPYC).", "Together these used 5.2 vCPU-minutes."]}}